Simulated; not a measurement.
{"formula": "BeSiN2", "space_group": "I-42d", "property": "point defect", "of": {"defect": "Si on N's site"}, "method": {"name": "r²SCAN supercell at one k-point, searched from several starting structures in PBEsol, relaxed in VASP, given its energies by single points in our DFT code, corrected for its size, and set against HSE06's band edges", "program": "VASP 6.6.1 for the supercells' structures, with our DFT code for their energies, our DFT code for the band edges and the permittivity, and pydefect 0.10.1 for the correction", "known_error": "This sort of defect wasn't checked systematically, but donors' levels deeper than 0.1 eV were 0.4 eV from measured ones on average, and anion vacancies' 0.6 eV; formation energies were 0.5 eV off for Schottky and Frenkel pairs, nearly all in halides, and a like calculation of neutral oxygen vacancies was 0.8 eV off. All those tests but the oxygen vacancies' had VASP's energies for the supercells, and not our DFT code's. The cells weren't relaxed again in our DFT code, which would usually change the energies only slightly. A capture's relaxation and emission peak are more sensitive to that."}, "notes": ["Charges from +3 to −1 were calculated, in a supercell of 96 atoms whose images lie 9.5 Å apart. There, at one mean-value k-point, away from Γ, VASP relaxed 16 defect structures with PBEsol, and then, with r²SCAN, the best at each charge that the defect held. A relaxation stops, often at its first step in the second functional, once it is predicted to gain under 4 meV more in the first or 8 meV in the second, and that gain is counted. One that runs out of steps may have up to 50 meV left. The size correction (after Kumagai and Oba) uses a static permittivity of 8.2 to 8.4 by axis.", "Aligned by the mean electrostatic potential, HSE06's valence-band top lies 0.69 eV below r²SCAN's, and its conduction-band bottom 0.03 eV below r²SCAN's, whose gap is 4.21 eV with the supercell's settings. Unless it is said below, a deep level stays put while those edges move, so its depth changes by that edge's shift.", "N₂ is taken as no richer than at 1000 K and 1 bar, and all else is at 0 K.", "The remaining notes are on the crystal's structure and ground state.", "The gap in r²SCAN is typically 20 to 30% too narrow, by our tests."], "caution": "Some of these results are doubtful; see the notes after them.", "values": {"host_band_gap_eV": 4.87, "stable_charges": null, "transition_levels": [{"charges": "+3/+2", "above_valence_band_eV": null, "below_conduction_band_eV": null}, {"charges": "+2/+1", "above_valence_band_eV": null, "below_conduction_band_eV": null}, {"charges": "+1/0", "above_valence_band_eV": null, "below_conduction_band_eV": null}, {"charges": "0/-1", "above_valence_band_eV": 3.79, "below_conduction_band_eV": 1.08}], "formation_energy_with_fermi_level_at_valence_band_top_eV": {"+3": null, "+2": null, "+1": null, "0": 7.07, "-1": 10.86}, "formation_energy_with_fermi_level_in_mid_gap_eV": null, "growth_for_these_energies": {"favours_the_defect": "most", "chemical_potentials_from_elements_at_0_K_eV": {"Si": 0.0, "N": -2.67}, "in_equilibrium_with": ["elemental Si", "solid Be₃N₂ from the Materials Project"]}, "opposite_growth": {"chemical_potentials_from_elements_at_0_K_eV": {"Si": -2.18, "N": -1.03}, "in_equilibrium_with": ["N₂ gas at 1000 K and 1 bar", "solid Be₃N₂ from the Materials Project"], "adds_to_formation_energy_eV": 3.82}, "unpaired_electrons": {"+3": null, "+2": null, "+1": null, "0": 1, "-1": 0}, "capture_of_a_carrier": {"charge_before": -1, "captures": "hole", "zero_phonon_line_eV": 3.79, "relaxation_energy_eV": 0.59, "mean_phonon_energy_meV": 104, "huang_rhys_factor": 5.7, "classical_barrier_to_nonradiative_capture_eV": 4.3, "emission_peak_if_radiative_eV": 3.2, "emission_width_at_300_K_eV": 0.6}}, "structure": {"cell": {"a": 4.051, "c": 8.116}, "sites": [["Be", "4a", 0, 0, 0], ["Si", "4b", 0, 0, 0.5], ["N", "8d", 0.2558, 0.25, 0.125]], "relaxed_in": "r²SCAN", "starting_structure": "a calculated one from the Alexandria database"}, "ground_state": {"method": "r²SCAN", "program": "our DFT code", "energy_above_hull_meV_per_atom": 0, "magnetic_order": "none"}, "notes_on_the_results": {"notes": ["The formation energies and levels are from single points in our DFT code with r²SCAN, at the same k-point, on the structures that VASP relaxed: the perfect cell's and the defect's at charges of +3, +2, +1, 0 and −1. The elements' energies are our DFT code's too, as the chemical potentials are. The structures, the spins, the orbitals that decide which states count and the relaxation that follows a capture are VASP's. So are r²SCAN's own gap and band edges above.", "At a charge of −1, it has 2 Be at 1.97 Å and 2 Si at 2.09 Å, where N had 2 Si at 1.74 Å and 2 Be at 1.77 Å, and lies 0.3 Å off the site. At a charge of 0, with one unpaired electron and 54% of the atoms' spin on one Si and one Be, it has 2 Be at 2.04 Å and 2 Si at 2.09 Å, where N had 2 Si at 1.74 Å and 2 Be at 1.77 Å. At a charge of +1, with two unpaired electrons and 40% of the atoms' spin on one Si, it has 2 Be at 2.10 Å and 2 Si at 2.12 Å, where N had 2 Si at 1.74 Å and 2 Be at 1.77 Å. At a charge of +2, with one unpaired electron and 41% of the atoms' spin on one Si, it has 1 N at 1.98 Å, 2 Be at 2.13 Å and 2 Si at 2.12 to 2.30 Å, where N had 2 Si at 1.74 Å and 2 Be at 1.77 Å, and lies 0.5 Å off the site. At a charge of +3, it has 2 N at 1.90 to 1.97 Å, 1 Be at 2.12 Å and 1 Si at 2.19 Å, where N had 2 Si at 1.74 Å and 2 Be at 1.77 Å (of which 1 Be is now 2.80 Å away and 1 Si is now 2.32 Å away), and lies 0.9 Å off the site, and one Be atom has moved 1.2 Å away from the defect's site.", "At a charge of −1 the defect can capture a hole from the valence-band top, which frees 3.79 eV. The atoms then move, by 0.8 amu^½ Å in mass-weighted distance, and give 0.59 eV to phonons, so the emission peaks at 3.20 eV. Of that relaxation, 0.23 eV is the correction for the cell's size, mostly for the ions' polarisation beyond it. The motion and its forces are only those within the cell. By the forces that set off that motion, the phonons' mean energy is 104 meV, and so the Huang–Rhys factor is 5.7. That makes the band 0.59 eV wide at half its height in the cold, and 0.60 eV at 300 K. The two states' parabolas cross 4.3 eV up, which is the classical barrier to capture without light. Any error in HSE06's gap passes into these energies. Stiff modes rule the phonons' mean energy, so the Huang–Rhys factor is a lower bound. In our tests in GaN, this method's emission peaks were 0.15 to 0.9 eV too low.", "A separate search, for the crystal's doping limits, found this defect lower, with a formation energy at the valence-band top of −3.50 eV at a charge of +5 and −2.50 eV at +4 (for a charged state, that is VASP's energy plus the two codes' difference in this study). So which charges are stable isn't settled, nor is any level or energy that this undercuts.", "The size correction reaches 2.4 eV, so the energy at a charge of +3 is less sure. No charge more positive than +3 was calculated, though it may reach one, so a level may be missing, and the formation energy too high. Each charge's spin was chosen at a k-point that splits degenerate levels, and in PBEsol unless another came close there, so a higher one may be the true one. Only the nearest neighbours are listed, so longer bonds may be left out. HSE06 often makes so wide a gap too narrow, by a few tenths of an eV or, in the widest, by over 2 eV, so levels may lie further from one edge or both than is given, and one just inside the true gap may be missed. The edges' error also passes into the formation energies of charged states, and of those with a shallow or localised carrier.", "Another form of this crystal is 2 meV per atom lower, so this one may be unstable to a distortion that this supercell can't hold.", "With two or more holes, this defect may have a lower structure than the search found, since the atoms around it can then bond or move in more ways than were tried. So the values that this is likeliest to change aren't given, and the others are for the structures that were found."]}, "run_times": {"this_property": ["Our DFT code, r²SCAN single point (8 atoms, 128 k-points): 5 s on 4 vCPUs (Intel Xeon).", "Our DFT code, HSE06 single point with band energies (8 atoms, 75 k-points, bands at 1 k-point): 8 s on 16 vCPUs (Intel Xeon).", "Our DFT code, r²SCAN single point with band energies (8 atoms, 245 k-points, bands at 4 k-points): 5 s on 4 vCPUs (Intel Xeon).", "Our DFT code, r²SCAN DFPT Γ-point phonons, permittivity and Born charges with their ground state (8 atoms, 128 k-points, further k-points of its own for the field's response): 17 s on 4 vCPUs (AMD EPYC).", "pydefect, finite-size charge corrections, 19 runs: 1 to 4 s each on 4 vCPUs, summing to 40 s.", "Our DFT code, r²SCAN single point, 6 runs (96 atoms, 1 k-point): from 19 s to 62 s (spin-polarised, charged cell) on 4 vCPUs (Intel Xeon), summing to 3.5 min.", "Its runs, timed or not, include those on the perfect crystal, and any on an element, but not those behind its hull of competing phases."]}}